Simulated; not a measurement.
{"formula": "TeSe2", "space_group": "R-3m", "property": "point defect", "of": {"defect": "Dy on Te's site"}, "method": {"name": "r²SCAN+rVV10 supercell at one k-point, searched from several starting structures in PBEsol, corrected for its size, and set against HSE06's band edges, with the 4f electrons of Dy held in the core, as many as Dy³⁺ has", "program": "VASP 6.6.1, with our DFT code for the band edges and the permittivity, and pydefect 0.10.1 for the correction", "known_error": "This sort of defect wasn't checked systematically, but donors' levels deeper than 0.1 eV were 0.4 eV from measured ones on average, and anion vacancies' 0.6 eV; any level at which the 4f shell of Dy gains or loses an electron is missing, and so is any charge that needs one; formation energies were 0.5 eV off for Schottky and Frenkel pairs, nearly all in halides, and a like calculation of neutral oxygen vacancies was 0.8 eV off."}, "notes": ["Charges from +1 to −1 were calculated, in a supercell of 48 atoms whose images lie 11.0 Å apart. There, at one mean-value k-point, away from Γ, VASP relaxed nine defect structures with PBEsol, and then, with r²SCAN+rVV10, the best at each charge that the defect held. A relaxation stops, often at its first step in the second functional, once it is predicted to gain under 4 meV more in the first or 8 meV in the second, and that gain is counted. One that runs out of steps may have up to 50 meV left. The size correction (after Kumagai and Oba) uses a static permittivity of 10 to 165 by axis, from our DFT code's perturbation theory with r²SCAN. That functional gives this crystal a direct gap of only 0.25 eV, so the permittivity is a rough one, from a coarse k-mesh that avoids the points of high symmetry.", "The 4f electrons of Dy are held in the core, so any band edge, level or trapping that they would bring is left out.", "Only the nearest neighbours are listed, so longer bonds may be left out.", "The remaining notes are on the crystal's structure and ground state.", "The ground state's two gaps alone don't show whether spin–orbit coupling has inverted the bands.", "With spin–orbit coupling a gap in r²SCAN+rVV10 is usually too narrow, unless the bands are inverted, so it needn't be nearer the real one than the gap without."], "caution": "The crystal's structure or ground state is in some doubt; see the notes after the results.", "structure": {"cell": {"a": 3.937, "c": 18.792}, "sites": [["Te", "3a", 0, 0, 0], ["Se", "6c", 0, 0, 0.2448]], "relaxed_in": "r²SCAN+rVV10", "starting_structure": "a calculated one from the Alexandria database"}, "values": {"host_band_gap_eV": 0.41, "stable_charges": [0, -1], "transition_levels": [{"charges": "0/-1", "above_valence_band_eV": 0.0, "below_conduction_band_eV": 0.41, "kind": "shallow acceptor"}], "formation_energy_with_fermi_level_at_valence_band_top_eV": {"+1": 1.04, "0": 0.8, "-1": 0.8}, "formation_energy_with_fermi_level_in_mid_gap_eV": 0.59, "growth_for_these_energies": {"favours_the_defect": "most", "chemical_potentials_from_elements_at_0_K_eV": {"Dy": -5.6, "Te": -0.03}, "in_equilibrium_with": ["the phases into which the crystal would decompose, in its place", "elemental Se", "solid TeSe from the Materials Project", "solid Dy₈Se₁₅ (structure by analogy)"]}}, "ground_state": {"method": "r²SCAN+rVV10", "program": "our DFT code", "energy_above_hull_meV_per_atom": 19, "magnetic_order": "none"}, "notes_on_the_results": {"notes": ["Aligned by the mean electrostatic potential, HSE06's valence-band top lies 0.11 eV below r²SCAN+rVV10's, and its conduction-band bottom 0.08 eV above r²SCAN+rVV10's, whose gap is 0.22 eV with the supercell's settings. These values leave out spin–orbit coupling, which narrows the ground state's gap by 0.12 eV. Unless it is said below, a deep level stays put while those edges move, so its depth changes by that edge's shift.", "The level (0/−1) is shallow: no deeper state of its hole was found by a search that began in PBEsol, and a hydrogen-like model with a calculated band mass of 0.67 free-electron masses binds it by under 0.01 eV. No positive state was found to be stable in the gap (though the crossing (+1/−1) lies only 0.12 eV inside the valence band).", "At a charge of −1, it has 6 Se at 2.86 Å, where Te had 6 Se at 2.82 Å.", "At a charge of +1 it or the atoms near it can rearrange, but the best such structure that was found misses being stable by 0.24 eV where it comes nearest: it has 6 Se at 2.77 to 2.93 Å, where Te had 6 Se at 2.82 Å, and lies 0.7 Å off the site, and 2 Se atoms have moved 0.7 to 0.8 Å off their sites, and two Se have formed a bond of 2.39 Å.", "These energies put the crystal 15 meV per atom above its competing phases of other formulas, which is within the functional's error, so it is taken as level with them, which narrows the chemical potentials' range or fixes them.", "The remaining notes are on the crystal's structure and ground state.", "The crystal lies 19 meV per atom above another structure of this formula, one from the Materials Project in space group C2, whose strongest bonds, judged by their lengths, form chains.", "In r²SCAN+rVV10, a gap as narrow as this crystal's is often half the real one, or less."]}, "run_times": {"this_property": ["Our DFT code, r²SCAN single point, 2 runs (3 atoms): 6 s (108 k-points) and 6 s (500 k-points) on 4 vCPUs (AMD EPYC).", "Our DFT code, r²SCAN single point with band energies, 5 runs (3 atoms, 256 k-points): from 5 s (bands at 15 k-points) to 9 s (bands at 156 k-points) on 4 vCPUs (AMD EPYC), summing to 31 s.", "Our DFT code, HSE06 single point with band energies, 2 runs (3 atoms, 196 k-points, bands at 3 k-points): 26 to 27 s each on 16 vCPUs (AMD EPYC).", "Our DFT code, r²SCAN DFPT permittivity and Born charges with their ground state (3 atoms, 108 k-points): 91 s on 4 vCPUs (AMD EPYC).", "Our DFT code, r²SCAN DFPT Γ-point phonons with their ground state (3 atoms, 108 k-points): 2.6 min on 4 vCPUs (AMD EPYC).", "pydefect, finite-size charge corrections, 10 runs: 3 to 4 s each on 4 vCPUs (AMD EPYC), summing to 35 s.", "Its runs, timed or not, include those on the perfect crystal, and any on an element, but not those behind its hull of competing phases."]}}